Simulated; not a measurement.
{"formula": "Na4UO5", "space_group": "I4/m", "property": "elastic stiffness", "method": {"name": "r²SCAN, from the stresses under strains of about 1% with the atoms relaxed, at 0 K", "program": "dft", "known_error": "In our tests of r²SCAN on semiconductors and insulators without moments, the bulk modulus was typically 6% from the measured one (167 crystals), and the shear modulus 4%, mostly too high (57)."}, "notes": ["The constants are the independent ones, in Voigt's notation, with x along a and y in the plane of a and b.", "The first three moduli are a polycrystal's, as Hill's means of Reuss's and Voigt's bounds, and they give the sound speeds and the Debye temperature. The hydrostatic bulk modulus is a single crystal's, in the limit of zero pressure. The minimum conductivity is Cahill's estimate of what vibrations alone would carry in the same solid fully disordered, at high temperature, and isn't the crystal's.", "An elastically stable crystal can still have unstable vibrations.", "The values leave out spin–orbit coupling.", "The remaining notes are on the crystal's structure and ground state.", "Where empty 5f levels set the gap, that in r²SCAN can be far narrower than a hybrid functional's, and we haven't tested it against measurement.", "With spin–orbit coupling a gap in r²SCAN is usually too narrow, so it needn't be nearer the real one than the gap without."], "values": {"bulk_modulus_GPa": 57.5, "shear_modulus_GPa": 39.9, "young_modulus_GPa": 97.3, "poisson_ratio": 0.22, "elastically_stable": true, "elastic_constants_GPa": {"C11": 75.7, "C12": 30.5, "C13": 41.7, "C33": 185, "C44": 45.4, "C66": 48.3, "C16": -5.7}, "density_g_per_cm3": 5.24, "hydrostatic_bulk_modulus_GPa": 52.3, "bulk_modulus_bounds_GPa": [52.3, 62.7], "shear_modulus_bounds_GPa": [37.2, 42.7], "universal_anisotropy_index": 0.93, "bulk_over_shear_modulus": 1.44, "young_moduli_along_x_y_z_GPa": [58.4, 58.4, 152], "linear_compressibilities_along_x_y_z_per_TPa": [8.86, 8.86, 1.41], "longitudinal_sound_speed_km_per_s": 4.6, "transverse_sound_speed_km_per_s": 2.76, "mean_sound_speed_km_per_s": 3.05, "debye_temperature_K": 387, "minimum_lattice_thermal_conductivity_W_per_m_K": 1.0}, "structure": {"cell": {"a": 7.487, "c": 4.633}, "sites": [["Na", "8h", 0.1953, 0.4045, 0], ["U", "2a", 0, 0, 0], ["O", "2b", 0, 0, 0.5], ["O", "8h", 0.0795, 0.7418, 0]], "relaxed_in": "r²SCAN", "starting_structure": "a calculated one from the Materials Project"}, "ground_state": {"method": "r²SCAN", "program": "dft", "energy_above_hull_meV_per_atom": 0, "magnetic_order": "none"}, "notes_on_the_results": {"notes": ["The remaining notes are on the crystal's structure and ground state.", "An estimate puts this formula's other structure higher. It rests on a stored DFT result in the DFT code's r²SCAN."]}, "run_times": {"this_property": ["r²SCAN relaxation in a fixed cell for the elastic constants, 4 runs (10 atoms, 160 k-points): from 14 s to 27 s (both of those: 5 steps) on 16 vCPUs (AMD EPYC), summing to 90 s.", "r²SCAN relaxation in a fixed cell for the elastic constants (10 atoms, 160 k-points, 1 step): 10 s on 4 vCPUs (AMD EPYC).", "Together these used 25 vCPU-minutes."]}}